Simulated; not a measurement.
{"formula": "NdEr3S6", "space_group": "P2_1/m", "property": "point defect", "of": {"defect": "interstitial Nd"}, "method": {"name": "r²SCAN supercell at one k-point, searched from several starting structures in PBEsol, corrected for its size, and set against HSE06's band edges, with the 4f electrons of Nd held in the core, as many as Nd³⁺ has", "program": "VASP 6.6.1, with our DFT code for the band edges and the permittivity, and pydefect 0.10.1 for the correction", "known_error": "This sort of defect wasn't checked systematically, but donors' levels deeper than 0.1 eV were 0.4 eV from measured ones on average, and anion vacancies' 0.6 eV; any level at which the 4f shell of Nd gains or loses an electron is missing, and so is any charge that needs one; formation energies were 0.5 eV off for Schottky and Frenkel pairs, nearly all in halides, and a like calculation of neutral oxygen vacancies was 0.8 eV off."}, "notes": ["Charges from +3 to +1 were calculated, in a supercell of 60 atoms whose images lie 11.0 Å apart. There, at one mean-value k-point, away from Γ, VASP relaxed ten defect structures with PBEsol, and then, with r²SCAN, the best at each charge that the defect held. A relaxation stops, often at its first step in the second functional, once it is predicted to gain under 4 meV more in the first or 8 meV in the second, and that gain is counted. One that runs out of steps may have up to 50 meV left. The size correction (after Kumagai and Oba) uses a static permittivity of 14.3 to 16.9 by axis.", "Only its likeliest places were calculated, so a lower one may have been missed. Only the nearest neighbours are listed, so longer bonds may be left out.", "The remaining notes are on the crystal's structure and ground state.", "Nd and Er are calculated as trivalent, with their 4f electrons held in the core, so those moments and levels are left out. Their PAW files are pslibrary's, regenerated with an added f projector that was set by agreement with VASP.", "The gap in r²SCAN is typically 20 to 30% too narrow, by our tests."], "caution": "Some of these results are doubtful; see the notes after them.", "structure": {"cell": {"a": 10.992, "b": 3.952, "c": 11.262, "beta": 108.85}, "sites": [["Nd", "2e", 0.0492, 0.25, 0.1952], ["Er", "2e", 0.1614, 0.25, 0.5868], ["Er", "2e", 0.4412, 0.25, 0.3328], ["Er", "2e", 0.6801, 0.25, 0.0019], ["S", "2e", 0.1186, 0.25, 0.9635], ["S", "2e", 0.3944, 0.25, 0.5584], ["S", "2e", 0.4777, 0.25, 0.1117], ["S", "2e", 0.7343, 0.25, 0.7719], ["S", "2e", 0.8027, 0.25, 0.2513], ["S", "2e", 0.9182, 0.25, 0.5932]], "relaxed_in": "r²SCAN", "starting_structure": "a calculated one from the Materials Project"}, "values": {"host_band_gap_eV": 1.8, "stable_charges": [3, 2], "further_charges_may_be_stable": true, "transition_levels": [{"charges": "+3/+2", "above_valence_band_eV": null, "below_conduction_band_eV": null}], "formation_energy_with_fermi_level_at_valence_band_top_eV": {"+3": -2.26, "+2": null}, "formation_energy_with_fermi_level_in_mid_gap_eV": 0.45, "growth_for_these_energies": {"favours_the_defect": "most", "chemical_potentials_from_elements_at_0_K_eV": {"Nd": -3.08}, "in_equilibrium_with": ["solid Nd₄Er₁₁S₂₂ from the Materials Project"]}, "opposite_growth": {"chemical_potentials_from_elements_at_0_K_eV": {"Nd": -6.14}, "in_equilibrium_with": ["elemental S", "solid Er₂S₃ (structure by analogy)"], "adds_to_formation_energy_eV": 3.06}}, "ground_state": {"method": "r²SCAN", "program": "our DFT code", "energy_above_hull_meV_per_atom": 0, "magnetic_order_without_4f_moments": "none"}, "notes_on_the_results": {"notes": ["Aligned by the mean electrostatic potential, HSE06's valence-band top lies 0.36 eV below r²SCAN's, and its conduction-band bottom 0.11 eV above r²SCAN's, whose gap is 1.33 eV with the supercell's settings. The 4f electrons of Nd and Er are held in the core, so any band edge, level or trapping that they would bring is left out. Unless it is said below, a deep level stays put while those edges move, so its depth changes by that edge's shift.", "The level (+3/+2) isn't settled: at a charge of +2, no state was found that holds its electron, but with a calculated band mass of 0.69 free-electron masses that would be bound too tightly for a hydrogen-like model. It isn't known whether the defect can turn negative.", "At a charge of +3, it has 7 S at 2.71 to 3.14 Å, and one Er atom has moved 3.2 Å away from it.", "From its element at 0 K, whatever else that would form, it costs 3.08 eV less.", "At a charge of +3, three of the structures began with this Nd exchanged with a nearby Er. Low-lying results were relaxed at neighbouring charges too. The promising ones were relaxed with r²SCAN too, and were to count only where they lay over 0.05 eV below the best other structure. In VASP's runs with r²SCAN, those led to a lower structure than the rest of the search did, by 0.49 eV at +3. At +3 this Nd has taken the place of one Er, and lies 0.26 Å from that site. So the defect is there really Nd on Er's site, with an interstitial Er 3.46 Å away. At +3 that Er has 6 S at 2.53 to 3.04 Å. No barrier between the forms was calculated, so a higher one may persist, with other levels. With a shallow or a trapped carrier, the defect keeps the form that it has at the charge which binds that carrier. The distortions that might trap a carrier at +3 were sought only on the Nd and the atoms nearest it, which needn't include the displaced Er. Once this Nd has the site of one Er, and that atom lies about 4.3 Å away or more, the two are taken as separate defects, and aren't counted here. Those may together cost less.", "Where this defect's charge is +3, an atom has left its site, or a carrier lies some way off, so the defect has no clear centre. The size correction's point charge is then put at whichever of several places, among the defect's parts, makes the correction largest. One point charge describes so extended a defect only roughly, so that energy and its levels are less sure.", "These further numbers aren't settled. With a calculated band mass of 0.69 free-electron masses, a hydrogen-like model would bind the electron at a charge of +2 by roughly 0.35 eV, though it doesn't hold for so tight an orbit.", "Whether a charge more negative than +2 is stable isn't known, since that turns on an energy that this method can't give.", "These numbers aren't settled, and are only for information. With the Fermi level at the valence-band top, the formation energy came out at −0.70 eV or less at a charge of +2, 0.94 eV or less at +1 and 2.70 eV or less at 0. A bound isn't a run's energy, but that of the next charge with a weakly bound carrier added.", "With the Fermi level less than 0.75 eV above the valence-band top its energy is below zero, so it would form until it had pushed the Fermi level back."]}, "run_times": {"this_property": ["Our DFT code, r²SCAN single point (20 atoms, 24 k-points): 19 s on 4 vCPUs (Intel Xeon).", "Our DFT code, HSE06 single point (20 atoms, 48 k-points): 1.9 min on 32 vCPUs (AMD EPYC).", "Our DFT code, r²SCAN single point with band energies (20 atoms, 48 k-points, bands at 4 k-points): 24 s on 4 vCPUs (Intel Xeon).", "Our DFT code, r²SCAN DFPT Γ-point phonons, permittivity and Born charges with their ground state (20 atoms, 48 k-points, 336-point k-mesh for the field's response in a reduced basis): 34 min on 16 vCPUs (Intel Xeon).", "pydefect, finite-size charge corrections, 12 runs: 2 to 6 s each on 4 vCPUs, summing to 36 s.", "Its runs, timed or not, include those on the perfect crystal, and any on an element, but not those behind its hull of competing phases."]}}